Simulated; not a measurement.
{"formula": "Cs2NaAu3(CN)6", "space_group": "P6_3/mmc", "property": "effective masses", "method": {"name": "r²SCAN without spin–orbit coupling or phonons, as the bare bands' conductivity masses, averaged over each edge's carriers at 300 K", "program": "The DFT code and BoltzTraP2 26.3.1", "known_error": "In our tests against HSE06 with spin–orbit coupling, r²SCAN's mean masses were 8% off for the electrons of 12 semiconductors and 13% off for the holes of nine, which were mostly too light."}, "notes": ["A carrier's mass is the harmonic mean over directions.", "The distance to the next band is the least at one k-point, among the states within 0.1 eV of the edge.", "Spin–orbit coupling on its heavy atoms can change the masses markedly.", "Spin–orbit coupling splits a degenerate valence top, and can make the holes' density-of-states mass lighter.", "Values are capped at 50 mₑ. A heavier mass is only rough, and the interpolation's noise can make it far too light.", "The remaining notes are on the crystal's structure and ground state.", "The gap in r²SCAN is typically 20 to 30% too narrow, by our tests.", "With spin–orbit coupling a gap in r²SCAN is usually too narrow, so it needn't be nearer the real one than the gap without."], "caution": "The crystal's structure or ground state is in some doubt; see the notes after the results.", "structure": {"cell": {"a": 6.981, "c": 18.354}, "sites": [["Cs", "4f", "1/3", "2/3", 0.0594], ["Na", "2a", 0, 0, 0], ["Au", "6h", 0.8288, 0.6576, 0.25], ["C", "12k", 0.1685, 0.337, 0.6424], ["N", "12k", 0.1644, 0.3288, 0.5792]], "relaxed_in": "r²SCAN", "starting_structure": "a calculated one from the Materials Project"}, "values": {"electron_mass_mₑ": 0.43, "electron_masses_by_direction_mₑ": {"in the ab plane": 0.31, "along c": 2.5}, "electron_density_of_states_mass_mₑ": 0.57, "effective_density_of_conduction_states_at_300_K_per_cm3": 1.1e+19, "conduction_bottom_at": "Γ", "distance_to_the_next_conduction_band_eV": 0.0, "hole_mass_mₑ": 1.5, "hole_masses_by_direction_mₑ": {"in the ab plane": 1.0, "along c": "over 50"}, "hole_density_of_states_mass_mₑ": 3.6, "effective_density_of_valence_states_at_300_K_per_cm3": 1.7e+20, "valence_top_at": "Γ", "distance_to_the_next_valence_band_eV": 0.0}, "ground_state": {"method": "r²SCAN", "program": "dft", "energy_above_hull_meV_per_atom": 104, "magnetic_order": "none"}, "notes_on_the_results": {"notes": ["Holes, whose edge lies at Γ: 1.04 mₑ in the ab plane and 69 along c, with a harmonic mean of 1.54. Their density-of-states mass, with all bands and valleys, is 3.61 mₑ. Two bands meet at the edge, to within 5 meV.", "The remaining notes are on the crystal's structure and ground state.", "The ground state's band edges weren't searched for again with spin–orbit coupling, so its gap with that may be too wide."]}, "run_times": {"this_property": ["r²SCAN single point with band energies, 5 runs (36 atoms, 32 k-points): from 16 s (bands at 14 k-points) to 76 s (bands at 320 k-points) on 16 vCPUs (AMD EPYC), summing to 3.5 min.", "BoltzTraP2, band interpolation and Boltzmann transport (36 atoms, 6 bands, 88 irreducible k-points): 2 s on 4 vCPUs (AMD EPYC).", "Together these used 57 vCPU-minutes."]}}